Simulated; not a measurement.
{"series": "Reduction of M(VI) with only water's ligands, at a net charge of 0, to M(IV), with a proton for each electron", "what_changes": "the element M", "about": "These values are gathered from the members' own records, and the series may have further members that aren't given here. A pair of members is compared in the methods that have both. The methods disagree on it if two put it in opposite orders, each by more than any stated margin, and it's otherwise too close to tell if one is within that margin. Signs are counted likewise. A percentage is null where the mean size is within the margin. Agreement between methods doesn't show that they're right.", "quantities": [{"quantity": "standard potential against the hydrogen electrode, in V, with 12 outer waters", "methods_and_checks": ["Single points in def2-TZVPD and SMD water, with any CCSD(T) in a local approximation (DLPNO) and near its basis limit, on B3LYP-D4's structures and vibrations of the lowest forms that a learned potential proposed, at 25 °C. Any CCSD(T) has ωB97M-V's outer waters. All methods share their arrangements, which scatter by about 6 kJ/mol a solute, so small differences between members may be chance. Against 76 potentials that were measured, or follow from measured constants, ωB97M-V's values with 12 outer waters were 0.20 V off on average (34% of their mean size), with a mean error of +0.12. The other methods' average misses were: PBE0-D3(BJ) 0.19, r²SCAN-D4 0.31, CCSD(T) 0.08 (on 12). Between like-charged cases that differ only in the ion or the ligand, the 104 changes were off by 35% of their measured mean size, and 96% of the 83 of 0.2 V or more had the right sign. Within one oxidation state, the 46 changes were off by 14% of their measured mean size, and 100% of the 35 of 0.2 V or more had the right sign. The check of ωB97M-V, whose marks were 0.3 V, 50% and 85%, was passed."], "agreement": {"margin": 0.05, "all methods": {"on_each_pair's_order": {"agree": 1, "disagree": 1, "too_close_to_tell": 1}}, "PBE0-D3(BJ) against ωB97M-V": {"on_each_pair's_order": {"agree": 2, "disagree": 0, "too_close_to_tell": 1}, "mean_difference": -0.07, "mean_absolute_difference_as_percent_of_the_mean_size": 9.6}, "r²SCAN-D4 against ωB97M-V": {"on_each_pair's_order": {"agree": 2, "disagree": 1}, "mean_difference": -0.26, "mean_absolute_difference_as_percent_of_the_mean_size": 22.6}}}, {"quantity": "standard potential against the hydrogen electrode, in V, with no outer waters", "methods_and_checks": ["Single points in def2-TZVPD and SMD water, with any CCSD(T) in a local approximation (DLPNO) and near its basis limit, on B3LYP-D4's structures and vibrations of the lowest forms that a learned potential proposed, at 25 °C. Each species' form was chosen by ωB97M-V, allowing for outer waters, and so needn't be its lowest without them, or in another method. Against 76 potentials that were measured, or follow from measured constants, ωB97M-V's values with no outer waters were 0.47 V off on average (83% of their mean size), with a mean error of +0.43. The other methods' average misses were: PBE0-D3(BJ) 0.36, r²SCAN-D4 0.27, LC-ωPBE-D3(BJ) 0.44, CCSD(T) 0.29 (on 12). Between like-charged cases that differ only in the ion or the ligand, the 104 changes were off by 29% of their measured mean size, and 99% of the 83 of 0.2 V or more had the right sign. Within one oxidation state, the 46 changes were off by 18% of their measured mean size, and 100% of the 35 of 0.2 V or more had the right sign. The check of ωB97M-V, whose marks were 0.3 V, 50% and 85%, was missed."], "agreement": {"margin": 0.05, "all methods": {"on_each_pair's_order": {"agree": 2, "disagree": 1}}, "PBE0-D3(BJ) against ωB97M-V": {"on_each_pair's_order": {"agree": 2, "disagree": 1}, "mean_difference": -0.0867, "mean_absolute_difference_as_percent_of_the_mean_size": 7.8}, "r²SCAN-D4 against ωB97M-V": {"on_each_pair's_order": {"agree": 2, "disagree": 1}, "mean_difference": -0.28, "mean_absolute_difference_as_percent_of_the_mean_size": 25.1}, "LC-ωPBE-D3(BJ) against ωB97M-V": {"on_each_pair's_order": {"agree": 3, "disagree": 0}, "mean_difference": -0.03, "mean_absolute_difference_as_percent_of_the_mean_size": 3.9}, "CCSD(T) against ωB97M-V": {"on_each_pair's_order": {"agree": 1, "disagree": 0}, "mean_difference": 0.05, "mean_absolute_difference_as_percent_of_the_mean_size": 4.4}}}]}